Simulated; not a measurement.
{"material": "amorphous Nb₀.₉Hf₀.₁O₂.₄₅ on 4H-SiC", "family": "amorphous insulators on GaN and silicon carbide", "design": {"channel": "4H-SiC", "host": "Nb", "guest": "Hf", "share": 0.1, "nitrogen": 0}, "what": "one cell of amorphous Nb₀.₉Hf₀.₁O₂.₄₅", "formula": "Hf3Nb26O71", "method": "Quenched from the melt with the learned potential PET-MAD, which also gave the vibrations, and relaxed with its cell in r²SCAN (our DFT code). The gap with vibrations is from one snapshot, so its difference from the gap at rest is noisy. A gap is at Γ. It passes over one filled level for every 20 anions, and up to as many empty ones that are spread over fewer than ten atoms. The number of empty levels that are passed over is 0 in r²SCAN, 0 in HSE06, and in dielectric-dependent PBE0 0 at rest and 1 in the snapshot. So those four gaps may not all end on the same level. With no empty level passed over in each, and the same filled ones, the gaps would be 3.46, 4.46, 5.00 and 4.73 eV. Our DFT code is version 0.2.0, and VASP is version 6.6.1, in our patched build r10. PET-MAD gives forces in two ways, as the gradient of its energy and by a quicker direct prediction, which needn't agree with it. This cell was quenched with the gradient, and the glasses in the method's own check against measurements with the direct forces. The optical permittivity is from r²SCAN in VASP.", "check_against_measurements": {"summary": "Barriers for holes were compared with 18 photoemission values from three groups, mostly of simple oxides on GaN. A change of insulator within one group's values was 0.63 eV off, against 1.03 eV for predicting no change, but among the metal oxides alone it was hardly better than predicting no change. Barriers for electrons failed the same check (1.6 eV off, no better than no change), and oxynitrides, the interface's own dipole and the other properties are unchecked.", "properties": {"barrier for holes": {"bar": "missed, with an error in a change of 0.63 eV, where 0.5 was allowed and predicting no change gives 1.03", "least_change_taken_as_resolved": "0.65 eV"}}, "failed": {"barrier for electrons": "an error in a change of 1.63 eV, against a bar of 0.50 and 1.60 for predicting no change"}}, "known_limit": "Against 12 measured cases on GaN and SiC, ten of this method's conduction edges were within about 0.8 eV, as often high as low. MgO's was about 3 eV too low, and that of an oxide of Al and Ti 1.5 eV too high. So a change in the barrier for electrons between insulators was no better than predicting none.", "caveats": ["By our own rule, a cell is partly crystallised if its cations' strongest Bragg peak is over half a perfect crystal's. Glassy ones have 0.15 to 0.4 of it, and some lie between.", "The hybrid's gaps of these glasses can miss those of real films by about 2 eV either way. Silica's is 9.9 eV against a measured 8.9 (Afanas'ev and Stesmans, 2000), and MgO's barriers on GaN are 2.3 eV for holes and 0.1 for electrons, against a measured 1.2 and 2.8 (Supardan and colleagues, 2019)."], "quench_ps": 14.1, "partly_crystallised": false, "density_g_cm3": 4.493, "optical_permittivity_zz": 4.439, "gap_ev": {"r2scan": 3.457, "hse06": 4.457, "dielectric_dependent_pbe0": 5.0, "dielectric_dependent_pbe0_with_vibrations": 4.873}, "cations": {"Hf": {"anions_around": 6.0, "median_bond_angstrom": 2.061}, "Nb": {"anions_around": 5.5, "median_bond_angstrom": 1.943}}, "largest_force_left_ev_angstrom": 0.036, "structure_from_learned_potential": {"lattice_angstrom": [[11.515, 0.0, 0.0], [0.0, 11.515, 0.0], [0.0, 0.0, 11.515]], "sites_fractional": [["O", 0.5186, 0.418, 0.7275], ["Nb", 0.4652, 0.4405, 0.3852], ["Nb", 0.1345, 0.8874, 0.8509], ["O", 0.0331, 0.8953, 0.382], ["Nb", 0.2015, 0.9224, 0.416], ["O", 0.2089, 0.0303, 0.8349], ["O", 0.7269, 0.0169, 0.7652], ["Nb", 0.4131, 0.2934, 0.7013], ["O", 0.9993, 0.2105, 0.0069], ["O", 0.8984, 0.4271, 0.4304], ["Nb", 0.1938, 0.3041, 0.282], ["O", 0.4025, 0.7396, 0.0629], ["O", 0.6227, 0.9189, 0.116], ["O", 0.0477, 0.1572, 0.7373], ["O", 0.3319, 0.485, 0.9811], ["Nb", 0.9373, 0.7837, 0.3118], ["O", 0.771, 0.6793, 0.5109], ["O", 0.0124, 0.336, 0.2498], ["Nb", 0.6819, 0.6743, 0.3408], ["O", 0.6545, 0.6593, 0.1897], ["O", 0.0545, 0.6591, 0.3736], ["Nb", 0.9901, 0.5104, 0.3155], ["O", 0.6416, 0.0397, 0.5466], ["O", 0.2229, 0.7799, 0.4752], ["O", 0.8221, 0.7606, 0.7323], ["O", 0.2641, 0.2352, 0.6439], ["O", 0.8502, 0.6389, 0.0215], ["O", 0.1518, 0.2609, 0.4395], ["O", 0.804, 0.3432, 0.1141], ["Nb", 0.9341, 0.9109, 0.0331], ["O", 0.7539, 0.2609, 0.5835], ["O", 0.2531, 0.7799, 0.8728], ["O", 0.5746, 0.0133, 0.3311], ["O", 0.1488, 0.472, 0.3585], ["O", 0.516, 0.8917, 0.6347], ["O", 0.1928, 0.3529, 0.1168], ["Nb", 0.3065, 0.6537, 0.9714], ["O", 0.9969, 0.524, 0.1515], ["Nb", 0.5722, 0.0094, 0.7264], ["O", 0.2078, 0.1453, 0.2396], ["O", 0.4595, 0.2955, 0.0781], ["O", 0.2338, 0.92, 0.2573], ["O", 0.7984, 0.0938, 0.3681], ["Nb", 0.1207, 0.1847, 0.5794], ["Nb", 0.5255, 0.9318, 0.4591], ["O", 0.516, 0.9576, 0.8758], ["O", 0.4426, 0.3731, 0.5246], ["Nb", 0.7979, 0.1034, 0.5246], ["Nb", 0.8856, 0.3581, 0.5739], ["O", 0.3858, 0.9708, 0.078], ["Nb", 0.1094, 0.1648, 0.8853], ["O", 0.3843, 0.2701, 0.8569], ["O", 0.9732, 0.7916, 0.1571], ["Nb", 0.4498, 0.569, 0.6986], ["O", 0.1557, 0.0359, 0.5318], ["O", 0.4156, 0.6372, 0.8373], ["Nb", 0.9594, 0.349, 0.0874], ["O", 0.3484, 0.3401, 0.3034], ["O", 0.6022, 0.7407, 0.9617], ["O", 0.6633, 0.165, 0.1397], ["O", 0.8712, 0.0083, 0.1416], ["O", 0.1326, 0.5546, 0.6037], ["Nb", 0.2427, 0.0247, 0.1236], ["Nb", 0.1434, 0.4627, 0.7363], ["O", 0.0189, 0.7723, 0.9338], ["O", 0.6016, 0.5444, 0.4001], ["Hf", 0.7149, 0.025, 0.2265], ["O", 0.1672, 0.6421, 0.0601], ["Nb", 0.6203, 0.3217, 0.1304], ["Nb", 0.7518, 0.6356, 0.6609], ["O", 0.9514, 0.1984, 0.53], ["Hf", 0.8777, 0.9192, 0.7626], ["Nb", 0.6945, 0.6068, 0.9878], ["Nb", 0.016, 0.6107, 0.9942], ["O", 0.3624, 0.561, 0.3667], ["O", 0.1257, 0.9478, 0.0429], ["O", 0.0507, 0.8689, 0.7188], ["O", 0.7119, 0.5729, 0.8373], ["Nb", 0.5146, 0.8698, 0.0159], ["O", 0.582, 0.3592, 0.2769], ["O", 0.8131, 0.881, 0.9395], ["Nb", 0.3175, 0.3247, 0.0037], ["O", 0.2422, 0.1604, 0.0131], ["O", 0.8344, 0.4891, 0.6578], ["O", 0.9868, 0.0008, 0.8904], ["O", 0.5882, 0.643, 0.6518], ["Hf", 0.2204, 0.607, 0.463], ["O", 0.0361, 0.3577, 0.6557], ["O", 0.566, 0.7856, 0.4037], ["O", 0.7852, 0.842, 0.3169], ["O", 0.971, 0.45, 0.956], ["O", 0.3688, 0.9639, 0.4485], ["O", 0.8756, 0.9842, 0.5979], ["O", 0.6266, 0.4649, 0.0403], ["O", 0.5018, 0.1546, 0.6922], ["O", 0.163, 0.3184, 0.8653], ["O", 0.8542, 0.624, 0.3092], ["O", 0.3029, 0.4478, 0.7249], ["O", 0.3538, 0.6199, 0.584], ["O", 0.1134, 0.5742, 0.8496]]}, "structure_after_r2scan": {"lattice_angstrom": [[11.281, -0.015, -0.013], [-0.015, 11.574, 0.082], [-0.013, 0.082, 11.569]], "sites_fractional": [["O", 0.525, 0.4245, 0.7083], ["Nb", 0.4631, 0.437, 0.3824], ["Nb", 0.1421, 0.8881, 0.854], ["O", 0.0256, 0.893, 0.3843], ["Nb", 0.1958, 0.9225, 0.419], ["O", 0.2153, 0.032, 0.8346], ["O", 0.7292, 0.0174, 0.7624], ["Nb", 0.4159, 0.2983, 0.6957], ["O", 0.9973, 0.2082, 0.0011], ["O", 0.8912, 0.4245, 0.4307], ["Nb", 0.1887, 0.3066, 0.2772], ["O", 0.408, 0.7369, 0.0686], ["O", 0.6279, 0.9178, 0.1159], ["O", 0.0454, 0.1544, 0.7351], ["O", 0.3323, 0.4833, 0.9926], ["Nb", 0.9334, 0.7804, 0.3128], ["O", 0.7802, 0.6829, 0.5069], ["O", 0.007, 0.3354, 0.2515], ["Nb", 0.6745, 0.6727, 0.3416], ["O", 0.6391, 0.6594, 0.194], ["O", 0.0465, 0.655, 0.3761], ["Nb", 0.9822, 0.507, 0.3133], ["O", 0.6395, 0.0388, 0.5469], ["O", 0.2183, 0.7782, 0.4729], ["O", 0.8286, 0.7609, 0.7307], ["O", 0.2634, 0.2371, 0.647], ["O", 0.849, 0.6391, 0.0213], ["O", 0.1584, 0.2588, 0.4361], ["O", 0.8095, 0.343, 0.1103], ["Nb", 0.9369, 0.9096, 0.0343], ["O", 0.7526, 0.2572, 0.591], ["O", 0.2635, 0.7827, 0.8804], ["O", 0.5741, 0.0087, 0.3335], ["O", 0.1447, 0.4721, 0.3572], ["O", 0.5088, 0.8953, 0.6391], ["O", 0.1762, 0.3488, 0.1078], ["Nb", 0.3112, 0.6511, 0.9773], ["O", 0.9984, 0.5233, 0.1495], ["Nb", 0.5705, 0.0113, 0.7278], ["O", 0.2117, 0.1498, 0.2351], ["O", 0.461, 0.2908, 0.0776], ["O", 0.2273, 0.925, 0.2604], ["O", 0.8004, 0.0921, 0.3702], ["Nb", 0.12, 0.1856, 0.5766], ["Nb", 0.5229, 0.9289, 0.4629], ["O", 0.5169, 0.9596, 0.8776], ["O", 0.4352, 0.3598, 0.5168], ["Nb", 0.7981, 0.1029, 0.5263], ["Nb", 0.882, 0.359, 0.5772], ["O", 0.3895, 0.9708, 0.0833], ["Nb", 0.1091, 0.1617, 0.8812], ["O", 0.3903, 0.2835, 0.8549], ["O", 0.9741, 0.7896, 0.1595], ["Nb", 0.4527, 0.5752, 0.6983], ["O", 0.1515, 0.0359, 0.5336], ["O", 0.418, 0.6299, 0.8421], ["Nb", 0.9694, 0.3478, 0.0817], ["O", 0.3459, 0.3513, 0.2854], ["O", 0.6045, 0.7429, 0.9581], ["O", 0.6657, 0.1641, 0.1446], ["O", 0.875, 0.0046, 0.1435], ["O", 0.1277, 0.5527, 0.6066], ["Nb", 0.2448, 0.0264, 0.1261], ["Nb", 0.1427, 0.4624, 0.7416], ["O", 0.0228, 0.7727, 0.9362], ["O", 0.6001, 0.54, 0.4074], ["Hf", 0.7165, 0.0226, 0.2299], ["O", 0.1689, 0.6452, 0.065], ["Nb", 0.6252, 0.3208, 0.1305], ["Nb", 0.7558, 0.6406, 0.6561], ["O", 0.9517, 0.2024, 0.526], ["Hf", 0.8825, 0.9196, 0.7623], ["Nb", 0.6921, 0.6049, 0.9817], ["Nb", 0.0176, 0.612, 0.9956], ["O", 0.361, 0.5599, 0.3739], ["O", 0.1278, 0.9491, 0.0425], ["O", 0.0584, 0.8682, 0.7219], ["O", 0.7102, 0.5717, 0.8339], ["Nb", 0.5177, 0.8692, 0.0167], ["O", 0.5862, 0.3611, 0.2749], ["O", 0.8151, 0.8816, 0.9388], ["Nb", 0.3184, 0.3217, 0.0014], ["O", 0.2448, 0.1599, 0.0099], ["O", 0.8337, 0.4913, 0.6566], ["O", 0.9906, 0.0004, 0.8893], ["O", 0.5903, 0.6577, 0.6524], ["Hf", 0.2141, 0.6061, 0.465], ["O", 0.0346, 0.356, 0.6579], ["O", 0.5598, 0.7821, 0.4107], ["O", 0.7781, 0.8384, 0.3145], ["O", 0.9735, 0.4521, 0.9522], ["O", 0.3643, 0.9654, 0.4501], ["O", 0.8803, 0.9852, 0.5977], ["O", 0.6245, 0.4644, 0.0392], ["O", 0.5033, 0.1586, 0.6954], ["O", 0.1626, 0.3175, 0.8615], ["O", 0.8469, 0.6196, 0.3021], ["O", 0.3041, 0.4496, 0.7231], ["O", 0.3506, 0.623, 0.5873], ["O", 0.1232, 0.5767, 0.854]]}, "run_times": ["r²SCAN and HSE06 on the channel's crystal in our DFT code (8 atoms): 8 s on 16 vCPUs (Intel Xeon).", "melt and quench of the insulator on the channel with PET-MAD, 10 runs (273 atoms): 1,154 to 2,070 s each on 16 vCPUs (AMD EPYC).", "r²SCAN relaxation of the stack in our DFT code, 10 runs (369 atoms): 329 to 672 s each on 16 vCPUs (AMD EPYC, Intel Xeon).", "melt, quench and vibrations of the glass with PET-MAD, on its energy's gradient, 6 runs (100 atoms): 2,597 to 3,628 s each on 4 vCPUs (AMD EPYC, Intel Xeon).", "r²SCAN relaxation of the glass in our DFT code, 6 runs (100 atoms): 145 to 1,783 s each on 16 vCPUs (AMD EPYC, Intel Xeon).", "levels of the glass in our DFT code, once with HSE06 and twice with dielectric-dependent PBE0, 6 runs (100 atoms): 257 to 800 s each on 16 vCPUs (AMD EPYC, Intel Xeon)."]}